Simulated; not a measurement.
{"formula": "Sr3Ni2O6", "space_group": "I4/mmm", "property": "a calculation that gave no result", "of": {"calculation": "magnetocrystalline anisotropy", "settings": {"functional": "r2SCAN", "self-consistent": false}}, "method": {"name": "magnetocrystalline anisotropy, for the crystal as relaxed in r²SCAN+U (U = 2.4 eV on Ni)", "program": "dft"}, "notes": ["The remaining notes are on the crystal's structure and ground state.", "r²SCAN+U can choose the wrong magnetic order, or give one to a crystal that really has none."], "caution": "The crystal's structure or ground state is in some doubt; see the notes after the results.", "structure": {"cell": {"a": 3.808, "c": 20.081}, "sites": [["Sr", "2a", 0, 0, 0], ["Sr", "4e", 0, 0, 0.1808], ["Ni", "4e", 0, 0, 0.3989], ["O", "4e", 0, 0, 0.3037], ["O", "8g", 0, 0.5, 0.0853]], "relaxed_in": "r²SCAN+U (U = 2.4 eV on Ni)", "starting_structure": "a calculated one from the Alexandria database"}, "ground_state": {"method": "r²SCAN+U", "program": "dft", "energy_above_hull_meV_per_atom": 55, "magnetic_order": "antiferromagnetic", "kind_of_order_is_decided_in_this_method": false}, "notes_on_the_results": {"notes": ["The anisotropy is not settled, since the spins' response to spin–orbit coupling could not be solved.", "The remaining notes are on the crystal's structure and ground state.", "The crystal lies 55 meV per atom above another structure of this formula, one built by analogy with a form of Sr₃Co₂O₆, in space group R-3c.", "The magnetic order is undecided, since the lowest states are too close to rank with confidence.", "The Ni ions lie on a symmetry axis and, by a rough count from the net moment, may have their d level partly filled, and no run started from a Jahn–Teller distortion that alternates from ion to ion. So r²SCAN+U could have missed a gap that needs such a distortion, or an order of the orbitals or charges.", "The crystal comes out as a metal with its U, which suits insulators: a U favours moments, and an order of charges or orbitals that would open a gap can be missed."]}, "run_times": {"this_calculation": ["r²SCAN single point with force-theorem magnetic anisotropy, stopped by an error (22 atoms, 162 k-points, spin-polarised): 54 s on 16 vCPUs (AMD EPYC)."]}}